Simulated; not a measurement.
{"formula": "K6Na14MgTl18", "space_group": "Pm-3", "property": "refractive index and optical absorption", "method": {"name": "r²SCAN by independent particles, moved to HSE06's gap, without excitons, local fields, phonons or spin–orbit coupling", "program": "dft", "known_error": "In our test on PbTe, whose gap spin–orbit coupling nearly closes, this method falsely made it a solar cell of 28% efficiency."}, "notes": ["If p, d or f levels of Tl form a band edge, spin–orbit coupling mixes them, which can brighten a weak or forbidden transition, though not one that parity forbids.", "Coordinates of k are in the reciprocal axes of the conventional cell.", "The remaining notes are on the crystal's structure and ground state.", "With spin–orbit coupling a gap in r²SCAN is usually too narrow, so it needn't be nearer the real one than the gap without."], "caution": "Some of these results are doubtful; see the notes after them.", "structure": {"cell": {"a": 10.607}, "sites": [["K", "6f", 0.1878, 0, 0.5], ["Na", "6g", 0.3316, 0.5, 0], ["Na", "8i", 0.2812, 0.2812, 0.2812], ["Mg", "1a", 0, 0, 0], ["Tl", "6h", 0.2796, 0.5, 0.5], ["Tl", "12j", 0, 0.1547, 0.2535]], "relaxed_in": "r²SCAN", "starting_structure": "a calculated one from the Materials Project"}, "values": {"refractive_index_at_long_wavelengths": 5.76, "electronic_permittivity": 33.1, "refractive_index_at_589_nm": 3.26, "abbe_number": null, "onset_of_direct_absorption_at_1_per_μm_eV": 0.45, "onset_above_band_gap_eV": 0.22, "onset_of_direct_absorption_at_10_per_μm_eV": 0.67, "direct_absorption_at_589_nm_per_μm": 90, "efficiency_of_an_ideal_solar_cell_0.5_μm_thick_by_direct_absorption_percent": 2.3}, "ground_state": {"method": "r²SCAN", "program": "dft", "energy_above_hull_meV_per_atom": 0, "magnetic_order": "none"}, "notes_on_the_results": {"notes": ["Spin–orbit coupling takes much of HSE06's gap, so this spectrum, which lacks it, may be far from the real one.", "The least direct gap is 0.39 eV, as in HSE06. The band gap in HSE06 is 0.23 eV, and without phonons nothing is absorbed between the two.", "The transition across r²SCAN's least direct gap, at a point near k = (0.5, 0.08, 0), is forbidden or nearly so: its Kane energy 2|p|²/m is under 0.01 eV. The first transition at that point whose mean Kane energy is 1 eV or more lies 0.58 eV higher.", "Up to 7 eV, the mean ε₂, smoothed by 0.1 eV, has peaks of 39 at 1.1 eV and 2.2 at 5.7 eV.", "Light of 589 nm lies above the direct gap, so the index there is the real part of a complex one, which we haven't tested and which can change fast with the wavelength. The index doesn't rise from 656 nm to 486, where it is 3.57 and 2.52, so it has no Abbe number.", "Sunlight (AM1.5G) offers 69.0 mA/cm² above the band gap of 0.23 eV, of which a film 500 nm thick on a mirror, with no reflection at its front, absorbs 66.7 by direct transitions. With only the radiative loss of a perfect absorber with that gap, a film's efficiency would be 2.3%.", "Spin–orbit coupling, which is left out, leaves little or no band gap, and may move the onsets too. A solar cell's efficiency could be far from this one.", "The onsets share the error of HSE06's gap. In our tests on 27 semiconductors to which it gave under 1 eV, HSE06 missed the measured gap by 0.2 eV on average.", "The remaining notes are on the crystal's structure and ground state.", "In r²SCAN, a gap as narrow as this crystal's is often half the real one, or less.", "Spin–orbit coupling takes the ground state's density of states at the Fermi level from 0.00 to 0.03 per eV per atom."]}, "run_times": {"this_property": ["HSE06 single point with band energies, 4 runs (39 atoms, 4 k-points): from 46 s (bands at 4 k-points) to 77 s (bands at 9 k-points) on 32 vCPUs (Intel Xeon), summing to 4.3 min.", "r²SCAN single point with independent-particle optics (39 atoms, 32 k-points, 419 bands, k·p interpolation between the k-points): 2.7 min on 16 vCPUs (Intel Xeon).", "r²SCAN single point with independent-particle optics (39 atoms, 32 k-points, 1 k-point for the optics, 50 empty bands): 39 s on 16 vCPUs (Intel Xeon).", "Together these used 3.2 vCPU-hours."]}}